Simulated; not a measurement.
{"material": "amorphous SiO₂/largely crystalline HfO₂ with an oxide layer of 75% P and 25% Dy", "family": "dipole layers between amorphous silica and largely crystalline hafnia", "design": {"dopant": "Dy", "codopant": "P", "share": 75}, "added_cations_1e14_per_cm2": {"Dy": 1.81, "P": 5.44}, "method": "Learned potentials made this structure. NEP89 quenched the two films, and PET-MAD relaxed them, and then, with every mass set to 25 u, melted the middle of the stack at 5000 K, held it at 3200 K for 4.5 ps, cooled it to 1400 K in 9 ps and then to 100 K, and relaxed it. r²SCAN in our DFT code at 500 eV (PAW, Γ point, dipole correction) then relaxed it for up to 12 steps, towards 0.12 eV/Å. Atoms tagged 0 stayed where the potentials put them, and those tagged 2 moved as one body. The undoped stacks' and crystalline oxides' values were calculated beforehand in our DFT code, with the same PAW files. A threshold shift is the vacuum step of a blank, which is the same stack with a layer of HfO₂, less this stack's. The learned potential is poor for open 4f shells, so it melted Y in place of Dy, and only the DFT relaxation tells the two apart. There Dy is trivalent, with its 4f electrons held in the core, so their levels are left out of the gap. In trials with P alone, no chain of bonds joined the silica to the hafnia in 3 of 16 cells. The shift of such a cell is that of two separate faces with the oxide between them, and not of a bonded gate stack.", "check_against_measurements": "This method missed its check: for six elements, differences between mean shifts were 0.32 V off, where 0.25 was allowed and predicting no change gives 0.44. That supports a large change's direction, and not its size. The other quantities are unchecked. Measured with Dy alone, in other stacks: about −0.25 V from a 1 nm cap, of which an unknown share reached the interface (Van Elshocht et al., Journal of Vacuum Science and Technology B 27, 209, 2009). No measured shift was compared for P.", "limits": "There is no silicon channel, gate metal or fixed charge, and the layer was put at the interface by hand. The potentials have no explicit long-range electrostatics. PET-MAD's energies favour large dipoles more than r²SCAN's do, so it probably exaggerates differences between layers. The slab's free faces can set its gap. The melt's height is fixed by an assumed volume for each oxide, which the added thickness mostly repeats.", "note": "This is one small glass. Its step scatters from glass to glass by 0.6 to 1.2 V, depending on the layer, so only the mean of many is a prediction. A state's shares are as our DFT code divides it among the atoms, and another division would give other shares.", "caution": "Some of these results are doubtful; see the notes after them.", "zero_of_the_shifts": "The blank only adds HfO₂ to HfO₂, which should shift nothing, yet its vacuum step lies 0.26 ± 0.05 V from that of the stack with no layer, for an unknown cause. So the zero of these shifts is unsure by about that much, and those from the blank were mostly more negative than the measured ones.", "threshold_shift_of_all_cells_V": {"mean": -0.463, "standard_error": 0.103, "cells": 126, "mean_from_the_stack_with_no_layer": -0.189}, "r2SCAN": {"vacuum_step_hafnia_less_silica_eV": -1.19, "slab_gap_eV": 4.068, "highest_filled_state_shares": {"O": 0.94, "Si": 0.0, "Hf": 0.02, "Dy": 0.0, "P": 0.04}, "lowest_empty_state_shares": {"O": 0.4, "Si": 0.0, "Hf": 0.6, "Dy": 0.0, "P": 0.0}, "threshold_shift_V": -0.418, "largest_force_left_eV_per_angstrom": 0.105, "dopants": {"Dy": {"effective_coordination_number": 5.1, "oxygen_bond_angstrom": 2.241, "share_of_its_oxygens_on_Si": 0.09, "share_of_its_oxygens_on_Hf": 0.55}, "P": {"effective_coordination_number": 3.87, "oxygen_bond_angstrom": 1.537, "share_of_its_oxygens_on_Si": 0.05, "share_of_its_oxygens_on_Hf": 0.57}}, "Si_O_Si_bridges": 47, "oxygens_on_one_Si": 2, "O_O_bonds": 0}, "structure_from_the_learned_potentials": {"cell_angstrom": [10.5, 10.5, 30.0], "elements": "O O O Si O Si O Si O O O Si Si O Si O Si O O Si O O O Si Si O O O Si Si O Si O Si O Si O Si O Si O O Si O Si O O O O Si O O O O O O O O O O Si O Si O Si O O O O O Si O Hf Hf O Hf O O O O O O Hf O Hf Hf O Hf O Hf O O O O O Hf Hf Hf O O Hf O Hf O O O O Hf Hf O O O Hf O O O Hf O O Hf O O O Hf O O O O O O Hf O Hf O O O Hf O O Hf O O Hf O O Dy O O P P O O O O Dy O O O P O O O O O P P P O O O", "tags": "11101001101000111110100100000011100101010110010010110101001111001000111022211212212212111122111211121212112121212212112221222121211121221212122111111111111111111111111111", "positions_angstrom": [[2.528, 5.674, 9.912], [4.011, 1.625, 12.209], [4.386, 0.782, 9.854], [3.048, 6.274, 8.508], [5.681, 6.077, 10.065], [3.704, 4.766, 6.042], [3.866, 1.414, 7.553], [4.32, 0.111, 12.702], [0.339, 8.994, 12.174], [5.513, 8.206, 5.428], [6.557, 4.916, 12.144], [8.765, 9.824, 6.36], [5.03, 0.634, 8.37], [2.208, 0.648, 5.604], [1.882, 8.928, 11.645], [5.698, 10.031, 12.059], [5.649, 7.334, 9.042], [8.122, 8.77, 11.656], [8.555, 1.562, 9.838], [8.962, 6.721, 6.552], [3.995, 5.525, 12.095], [8.94, 5.704, 7.831], [10.147, 10.12, 5.516], [2.468, 5.813, 11.544], [7.987, 1.631, 8.347], [7.657, 6.452, 5.581], [0.04, 3.918, 8.989], [5.44, 9.821, 7.478], [5.764, 9.775, 5.871], [8.961, 4.293, 8.628], [2.979, 9.738, 12.528], [6.509, 8.747, 11.487], [0.818, 1.352, 9.186], [3.611, 1.467, 5.952], [2.461, 5.691, 5.44], [5.469, 6.013, 11.691], [8.666, 0.412, 7.55], [9.04, 1.892, 11.33], [1.766, 6.825, 7.686], [0.809, 10.223, 9.164], [6.324, 6.992, 7.625], [7.908, 4.303, 9.896], [4.065, 2.186, 10.678], [6.371, 1.542, 8.42], [6.106, 6.777, 6.02], [9.256, 0.516, 12.096], [8.414, 3.063, 7.698], [5.112, 5.533, 5.616], [1.942, 9.574, 10.142], [1.471, 6.856, 6.077], [6.233, 8.606, 9.872], [9.916, 9.662, 9.836], [4.819, 0.511, 5.276], [1.375, 4.917, 12.27], [8.879, 8.308, 6.957], [5.428, 3.127, 10.582], [3.632, 4.993, 7.663], [3.628, 3.132, 5.63], [2.3, 7.408, 11.763], [10.488, 2.69, 11.306], [9.517, 9.565, 11.43], [5.87, 7.473, 12.266], [1.202, 9.896, 6.022], [1.726, 8.403, 5.543], [6.892, 3.75, 11.078], [1.096, 9.805, 7.627], [4.09, 7.516, 8.706], [7.354, 10.024, 5.544], [7.834, 2.749, 11.975], [2.578, 2.86, 10.279], [0.926, 2.8, 9.923], [10.402, 6.494, 5.81], [4.209, 9.501, 24.29], [9.466, 9.496, 24.302], [5.356, 0.748, 24.724], [3.506, 9.563, 20.628], [1.953, 2.587, 18.825], [0.43, 2.496, 22.906], [3.274, 9.19, 15.788], [5.681, 6.0, 22.905], [5.352, 4.25, 24.719], [4.332, 4.139, 20.694], [4.205, 5.997, 24.29], [8.212, 2.496, 22.719], [3.122, 2.522, 20.619], [1.547, 0.748, 23.188], [6.965, 5.902, 19.165], [0.746, 8.028, 19.276], [4.342, 1.001, 20.414], [8.277, 6.029, 20.655], [0.433, 9.497, 22.907], [8.207, 5.999, 22.718], [1.776, 0.918, 21.031], [4.415, 5.861, 18.949], [4.587, 2.848, 18.177], [1.542, 7.746, 23.184], [5.782, 4.261, 19.212], [3.001, 2.942, 16.994], [7.034, 7.75, 21.087], [2.916, 0.752, 24.663], [0.701, 0.694, 19.196], [0.109, 7.742, 24.717], [3.059, 5.951, 20.531], [5.352, 7.748, 24.721], [10.242, 1.823, 14.648], [7.417, 0.717, 21.026], [8.17, 0.748, 24.681], [5.663, 7.522, 19.218], [4.206, 2.497, 24.292], [4.27, 7.609, 20.742], [2.955, 5.994, 22.701], [1.84, 7.864, 21.041], [1.543, 4.246, 23.185], [2.961, 9.508, 22.702], [0.282, 0.849, 17.105], [5.687, 9.5, 22.91], [8.306, 2.6, 20.631], [1.408, 5.628, 15.028], [2.912, 4.249, 24.658], [9.464, 2.493, 24.302], [0.427, 5.995, 22.902], [10.187, 9.87, 20.24], [8.167, 7.748, 24.675], [6.797, 4.248, 23.201], [0.109, 4.244, 24.72], [10.013, 2.256, 19.625], [2.959, 2.495, 22.701], [9.528, 4.454, 20.603], [2.913, 7.75, 24.653], [2.162, 9.692, 19.111], [8.256, 9.382, 20.476], [7.199, 4.302, 17.037], [9.461, 5.994, 24.301], [9.904, 8.766, 17.847], [8.166, 4.247, 24.675], [8.216, 9.505, 22.72], [0.469, 4.185, 19.244], [0.113, 0.745, 24.722], [1.752, 4.17, 21.016], [6.801, 0.749, 23.205], [5.365, 9.478, 19.656], [5.686, 2.498, 22.911], [6.796, 7.749, 23.202], [9.555, 7.475, 20.309], [3.035, 1.181, 15.94], [5.929, 0.838, 18.712], [3.53, 6.689, 15.785], [5.152, 0.168, 16.756], [3.336, 7.929, 16.769], [4.069, 0.078, 15.744], [7.582, 8.306, 18.589], [3.475, 4.168, 15.352], [9.604, 4.699, 17.814], [2.043, 7.742, 17.473], [0.3, 4.048, 13.984], [9.011, 2.544, 16.745], [7.041, 2.64, 19.148], [9.111, 4.599, 15.319], [2.633, 5.37, 15.844], [1.32, 6.039, 19.369], [4.623, 8.081, 17.513], [8.21, 0.03, 18.587], [4.631, 0.157, 14.316], [2.386, 4.938, 17.305], [10.379, 1.967, 16.146], [8.642, 4.149, 16.701], [8.44, 9.253, 17.63], [7.98, 9.416, 16.256], [7.006, 4.229, 21.096], [0.96, 3.088, 16.27]]}, "structure_after_r2SCAN": {"cell_angstrom": [10.5, 10.5, 30.0], "elements": "O O O Si O Si O Si O O O Si Si O Si O Si O O Si O O O Si Si O O O Si Si O Si O Si O Si O Si O Si O O Si O Si O O O O Si O O O O O O O O O O Si O Si O Si O O O O O Si O Hf Hf O Hf O O O O O O Hf O Hf Hf O Hf O Hf O O O O O Hf Hf Hf O O Hf O Hf O O O O Hf Hf O O O Hf O O O Hf O O Hf O O O Hf O O O O O O Hf O Hf O O O Hf O O Hf O O Hf O O Dy O O P P O O O O Dy O O O P O O O O O P P P O O O", "tags": "11101001101000111110100100000011100101010110010010110101001111001000111022211212212212111122111211121212112121212212112221222121211121221212122111111111111111111111111111", "positions_angstrom": [[2.566, 5.679, 9.906], [4.06, 1.71, 12.165], [4.392, 0.812, 9.849], [3.048, 6.274, 8.508], [5.702, 6.105, 10.068], [3.704, 4.766, 6.042], [3.866, 1.414, 7.553], [4.453, 0.21, 12.63], [0.445, 9.113, 12.2], [5.513, 8.206, 5.428], [6.565, 4.934, 12.139], [8.765, 9.824, 6.36], [5.03, 0.634, 8.37], [2.208, 0.648, 5.604], [1.982, 9.048, 11.648], [5.799, 10.1, 11.957], [5.654, 7.35, 9.037], [8.209, 8.78, 11.621], [8.563, 1.567, 9.835], [8.962, 6.721, 6.552], [4.031, 5.622, 12.11], [8.94, 5.704, 7.831], [10.147, 10.12, 5.516], [2.537, 5.926, 11.509], [7.987, 1.631, 8.347], [7.657, 6.452, 5.581], [0.04, 3.918, 8.989], [5.44, 9.821, 7.478], [5.764, 9.775, 5.871], [8.961, 4.293, 8.628], [3.117, 9.81, 12.542], [6.596, 8.782, 11.444], [0.843, 1.394, 9.125], [3.611, 1.467, 5.952], [2.461, 5.691, 5.44], [5.515, 6.068, 11.694], [8.666, 0.412, 7.55], [9.049, 1.922, 11.326], [1.766, 6.825, 7.686], [0.856, 10.273, 9.158], [6.324, 6.992, 7.625], [7.92, 4.332, 9.896], [4.077, 2.245, 10.628], [6.371, 1.542, 8.42], [6.106, 6.777, 6.02], [9.258, 0.554, 12.112], [8.414, 3.063, 7.698], [5.112, 5.533, 5.616], [2.019, 9.702, 10.15], [1.471, 6.856, 6.077], [6.282, 8.617, 9.838], [9.986, 9.707, 9.859], [4.819, 0.511, 5.276], [1.414, 5.038, 12.179], [8.879, 8.308, 6.957], [5.432, 3.191, 10.521], [3.632, 4.993, 7.663], [3.628, 3.132, 5.63], [2.387, 7.52, 11.674], [10.505, 2.694, 11.276], [9.592, 9.618, 11.451], [5.951, 7.526, 12.246], [1.202, 9.896, 6.022], [1.726, 8.403, 5.543], [6.893, 3.775, 11.061], [1.096, 9.805, 7.627], [4.09, 7.516, 8.706], [7.354, 10.024, 5.544], [7.819, 2.761, 11.95], [2.585, 2.892, 10.251], [0.935, 2.82, 9.902], [10.402, 6.494, 5.81], [4.791, 9.985, 24.15], [10.048, 9.98, 24.162], [5.938, 1.232, 24.584], [4.035, 10.032, 20.476], [2.485, 3.044, 18.698], [1.012, 2.98, 22.765], [3.597, 9.619, 15.777], [6.263, 6.484, 22.765], [5.934, 4.735, 24.579], [4.888, 4.611, 20.544], [4.787, 6.482, 24.149], [8.794, 2.98, 22.579], [3.702, 3.002, 20.484], [2.129, 1.232, 23.047], [7.476, 6.364, 19.03], [1.25, 8.5, 19.159], [4.904, 1.465, 20.273], [8.794, 6.505, 20.518], [1.014, 9.982, 22.767], [8.789, 6.484, 22.578], [2.356, 1.378, 20.905], [4.905, 6.303, 18.781], [5.085, 3.272, 18.023], [2.124, 8.231, 23.043], [6.332, 4.712, 19.027], [3.489, 3.364, 16.87], [7.558, 8.234, 20.938], [3.498, 1.237, 24.522], [1.267, 1.172, 19.121], [0.691, 8.226, 24.577], [3.594, 6.417, 20.384], [5.933, 8.232, 24.58], [10.582, 2.114, 14.628], [7.966, 1.183, 20.895], [8.752, 1.232, 24.54], [6.164, 7.973, 19.045], [4.788, 2.982, 24.152], [4.806, 8.066, 20.588], [3.537, 6.478, 22.56], [2.396, 8.362, 20.896], [2.125, 4.73, 23.044], [3.543, 9.993, 22.562], [0.728, 1.226, 17.064], [6.269, 9.985, 22.77], [8.839, 3.076, 20.502], [1.815, 5.947, 14.844], [3.494, 4.733, 24.518], [10.046, 2.978, 24.162], [1.009, 6.479, 22.762], [10.73, 10.334, 20.1], [8.748, 8.233, 24.535], [7.379, 4.733, 23.061], [0.691, 4.729, 24.579], [10.552, 2.719, 19.528], [3.541, 2.98, 22.561], [10.058, 4.942, 20.451], [3.495, 8.234, 24.512], [2.701, 10.168, 18.951], [8.792, 9.847, 20.333], [7.606, 4.678, 17.015], [10.043, 6.478, 24.161], [10.39, 9.162, 17.714], [8.748, 4.731, 24.535], [8.798, 9.99, 22.579], [0.997, 4.654, 19.105], [0.695, 1.229, 24.582], [2.308, 4.623, 20.872], [7.383, 1.233, 23.064], [5.84, 9.926, 19.433], [6.268, 2.982, 22.771], [7.378, 8.233, 23.062], [10.066, 7.961, 20.194], [3.456, 1.609, 15.819], [6.442, 1.285, 18.532], [3.871, 7.116, 15.62], [5.572, 0.577, 16.606], [3.788, 8.315, 16.662], [4.447, 0.464, 15.645], [8.073, 8.727, 18.424], [3.943, 4.604, 15.256], [10.04, 5.117, 17.71], [2.558, 8.103, 17.461], [0.598, 4.31, 13.999], [9.442, 2.932, 16.724], [7.546, 3.072, 19.051], [9.432, 4.961, 15.251], [3.023, 5.763, 15.698], [1.797, 6.497, 19.299], [5.138, 8.442, 17.288], [8.697, 0.449, 18.446], [4.93, 0.39, 14.194], [2.748, 5.343, 17.163], [10.789, 2.316, 16.106], [9.051, 4.528, 16.659], [8.936, 9.671, 17.483], [8.487, 9.864, 16.109], [7.553, 4.711, 20.955], [1.377, 3.439, 16.156]]}, "notes_on_the_results": {"known_limit": "Where our DFT code holds a lanthanide's 4f shell in the core, it uses pslibrary's PAW files with an added f projector. That projector was set by agreement with VASP, so a repeat in VASP isn't wholly independent. "}, "run_times": ["melt and quench of 2 cells with the learned potential PET-MAD, 64 runs (170 atoms): 3,767 to 6,128 s each on 4 vCPUs (AMD EPYC).", "r²SCAN relaxation in our DFT code, 128 runs (170 atoms): 126 to 942 s each on 16 vCPUs (AMD EPYC, Intel Xeon).", "HSE06 single point in our DFT code, 4 runs (170 atoms): 458 to 932 s each on 16 vCPUs (AMD EPYC, Intel Xeon)."]}